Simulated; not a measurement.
{"formula": "MnPt6Ge", "space_group": "P4/mmm", "property": "electric field gradients and quadrupole couplings", "method": {"name": "r²SCAN", "program": "dft", "known_error": "These runs use the DFT code's usual PAW data, as the ground state did."}, "notes": ["The gradients are for atoms at rest. Vzz is the tensor's principal value of largest size. A coupling is the size of eQVzz/h, for the isotope's tabulated quadrupole moment Q (Stone, IAEA, INDC(NDS)-0833, 2021). A site's number counts its element's sites in the structure's order.", "Spin–orbit coupling is left out, which can move the gradients at and beside Pt. In our tests it moved some heavy elements' by next to nothing, and Bi's in Bi₂Se₃ by over half.", "The gradients are those of the magnetic state, whose order, uneven filling of the orbitals or slight distortion can give a site a gradient or an asymmetry that the structure's symmetry forbids. Where it makes a site's atoms differ, the largest is given. An NQR line leaves out the hyperfine field of that order, which would split it.", "The remaining notes are on the crystal's structure and ground state.", "r²SCAN can give a metal moments that are too large, or that the real one lacks, and can choose the wrong order."], "caution": "Some of these results are doubtful; see the notes after them.", "values": {"sites": {"Mn": {"Vzz_1e21_V_per_m2": 0.13, "asymmetry": 0.89, "isotope": "55Mn", "quadrupole_coupling_size_MHz": 1.07, "highest_NQR_line_MHz": 0.287}, "Pt1": {"Vzz_1e21_V_per_m2": -1.82, "asymmetry": 0.16, "Vzz_axis": "along c"}, "Pt2": {"Vzz_1e21_V_per_m2": -18.0, "asymmetry": 0.0, "Vzz_axis": "along c"}, "Pt3": {"Vzz_1e21_V_per_m2": -10.3, "asymmetry": 0.03, "Vzz_axis": "at right angles to c"}, "Ge": {"Vzz_1e21_V_per_m2": 0.14, "asymmetry": 0.27, "isotope": "73Ge", "quadrupole_coupling_size_MHz": 0.674, "highest_NQR_line_MHz": 0.112}}}, "structure": {"cell": {"a": 3.915, "c": 7.883}, "sites": [["Mn", "1a", 0, 0, 0], ["Pt", "1c", 0.5, 0.5, 0], ["Pt", "1d", 0.5, 0.5, 0.5], ["Pt", "4i", 0, 0.5, 0.2487], ["Ge", "1b", 0, 0, 0.5]], "relaxed_in": "r²SCAN", "starting_structure": "a calculated one from the Alexandria database"}, "ground_state": {"method": "r²SCAN", "program": "dft", "energy_above_hull_meV_per_atom": 52, "magnetic_order": "antiferromagnetic"}, "notes_on_the_results": {"notes": ["By Löwdin's projections in the DFT code, Pt1's d orbitals hold 9.00 electrons, and dxy + dx²−y² − (dxz + dyz)/2 − dz² is +0.11, with z along the axis of Vzz; Pt2's d orbitals hold 8.99 electrons, and dxy + dx²−y² − (dxz + dyz)/2 − dz² is +0.03, with z along the axis of Vzz; Pt3's d orbitals hold 8.99 electrons, and dxy + dx²−y² − (dxz + dyz)/2 − dz² is +0.07, with z along the axis of Vzz. These counts move charge from anions to cations, so they compare only between sites with like neighbours, and to about 0.03 electron. A positive imbalance makes Vzz more positive, but uneven p orbitals, which aren't counted, often outweigh it.", "The gradient at Pt1, Pt2 and Pt3 is what is left of large parts that cancel.", "At Mn and Ge, a coarser mesh of k-points may change the gradient by up to a quarter, or by 0.04 × 10²¹ V/m² where it is small.", "We haven't compared a gradient at Pt1, Pt2 and Pt3 with measurement, so the known error doesn't cover it.", "Where the asymmetry is near 1, Vzz's sign and axis say little."]}, "run_times": {"this_property": ["r²SCAN single point with electric field gradients (16 atoms, 792 k-points, spin-polarised): 97 s on 16 vCPUs (Intel Xeon).", "r²SCAN single point with electric field gradients on a coarser k-mesh as a check (16 atoms, 400 k-points, spin-polarised): 70 s on 16 vCPUs (Intel Xeon).", "r²SCAN single point (16 atoms, 400 k-points, spin-polarised): 46 s on 16 vCPUs (AMD EPYC).", "Together these used 57 vCPU-minutes."]}}